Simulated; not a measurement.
{"step": "Si–H → bare Si + H in a nearby bond, in a cell of charge +1", "site": "a dangling bond on Si, backed by three C", "place": "0.6 Å into the 4H-SiC from interface 1, the Si face, (0001), of 4H-SiC under SiO₂", "stack": "SiO₂ on the polar faces of 4H-SiC (model 3)", "series": ["H that leaves one passivated site, to end in a nearby bond (at H183, a dangling bond on Si, backed by three C) in a stack of SiO₂ on the polar faces of 4H-SiC (model 3), by the charge", "the step X–H → bare X + H in a nearby bond, in a cell of charge +1 (X is the site's own atom), at the dangling bonds in a stack of SiO₂ on the polar faces of 4H-SiC (model 3)"], "model": "The clean cell has 280 atoms and is 11.1 × 11.1 Å in the plane. It repeats 15 Å of 4H-SiC and 12 Å of amorphous SiO₂, with no vacuum. In the plane the 4H-SiC has r²SCAN's lattice constant (a = 3.078 Å). The film is one small, fully bonded network of about 2.2 g/cm³, which stands in for the glass. Interface 1 has 11 Si–O bonds to the film, with one C adatom on a hollow between three Si (the H3 site). Interface 2 has six C–Si and three C–O bonds to the film. The cell is one of 48 networks that were annealed by switching bonds under a model of springs, with eight H atoms on chosen sorts of site. The learned potential PET-MAD relaxed the lowest, and r²SCAN chose among eight for a low energy, a clean gap, a small field in the channel and a usual density. The cell was aged until 47 anneals and pushes with PET-MAD proposed nothing that r²SCAN put 0.01 eV lower. r²SCAN then relaxed its atoms and its period. A real interface has many local structures, and this is only one.", "method": "Plane-wave PAW DFT in our DFT code, with waves that fade out about a cutoff of 510 eV and end at 561, the one k-point (¼, ¼, ¼) and 0.01 eV of Gaussian smearing. A model of springs sketched routes for this step, with its possible partners and the sides from which they meet. A learned potential followed those, and proposed 3 routes. The meta-GGA r²SCAN took a single point at each one's top, and relaxed the ends of each, with all atoms free in a fixed lattice. It ran a climbing-image nudged elastic band of five inner images on 2 of them, and the one with about the lowest top is given, with a preference for the named bonds and for low ends. The screened hybrid HSE06 then relaxed that route's ends and band again. The values in the double range-separated hybrid HISS are single points on HSE06's structures. A charge's periodic images are removed by this study's own solution of Komsa and Pasquarello's model for layered dielectrics. A band edge is the bulk's in the same functional, lined up by the potential in its layer. Every functional's start, top and end were solved with a search for lower electronic states. This is one step at one site of one model, and another mechanism can be lower. The energies have no vibrations, tunnelling or temperature.", "known_errors": "Against 10 measured activation energies of H₂'s reaction with dangling bonds and of the H's loss, with zero-point terms, HSE06 was 0.35 eV off on average (16% of their size). That missed our marks, but beat predicting no change between like cases. The others' mean misses were: HISS 0.36 eV (17%), r²SCAN 0.39 eV (18%). At the Si and Ge of a channel, its barriers counted from H₂ in the gas were on average 0.33 eV too low (21%), and its energies to free an H atom 0.48 eV too high (18%). Some of the measured barriers count from H₂ dissolved in the oxide, which could move that first error by 0.1 eV (6%) either way. Those are all in Si, SiGe, SiC or SiO₂, and no other material's, passivant's or step's energy was checked. This stack's HSE06 barrier for holes from 4H-SiC into amorphous SiO₂, at its (0001) face, is 0.30 eV (11%) under the median of 4 laboratories' measurements, which span 1.1 eV. This stack's HSE06 barrier for electrons from the valence edge of 4H-SiC into amorphous SiO₂, at its (0001) face, is 1.05 eV (18%) under one laboratory's measurement. In 162 cases drawn at random, a wider search from another seed found a top over 0.1 eV lower in r²SCAN for 11, by up to 1.05 eV (65% of its barrier). In 124 cases, VASP's r²SCAN barrier on the same structures differed by 0.01 eV on average (0.9%).", "notes": ["In HSE06 and r²SCAN H281 ends on C165 alone, and not midway in a bond.", "In HSE06, HISS and r²SCAN the start has a hole in the stack's own bands, or on atoms further from the site. Its energy then may depend on this thin cell, so no barrier or reaction energy uses it."], "conventions": "The reaction energy is the end's less the start's. Each is this route's own local minimum, with the reactants or the products side by side, and their lowest form can lie well under it. Atoms keep their numbers in the clean stack, but for added ones and the site's own H, which follow those, and z runs across the layers. Each near atom is given in one periodic image, so a bond may cross the cell's edge. An IAO charge is an atom's charge in our DFT code's intrinsic atomic orbitals. This thin cell's gap is wider than the bulk's, so it can hold a carrier on atoms that it would leave in a thick layer.", "bonds_in_HSE06": {"broken": ["Si150–C165", "Si179–H281"], "formed": ["C165–H281"]}, "reverse_barrier_eV": {"HSE06": 0.98, "HISS": 1.01, "r²SCAN": 0.97}, "eV over the neutral passivated site alone and a hole at the valence edge of 4H-SiC": {"top": {"HSE06": 1.98, "HISS": 1.81, "r²SCAN": 2.33}, "end": {"HSE06": 1.0, "HISS": 0.8, "r²SCAN": 1.36}}, "paths": {"HSE06": {"distance_along_it_angstrom": [0.0, 0.6, 1.11, 1.63, 2.31, 3.03, 3.78], "uncorrected_energy_eV": [0.0, 0.35, 1.27, 1.73, 1.7, 1.03, 0.77], "lengths_angstrom": {"Si150–C165": [1.95, 1.91, 2.04, 2.11, 2.52, 2.98, 3.17], "C165–H281": [2.75, 2.4, 1.94, 1.35, 1.12, 1.1, 1.1], "Si179–H281": [1.48, 1.47, 1.52, 1.6, 2.08, 2.41, 2.43], "Si180–H281": [3.48, 3.04, 2.71, 2.36, 2.12, 2.22, 2.37]}}, "r²SCAN": {"distance_along_it_angstrom": [0.0, 0.74, 1.6, 2.07, 2.69, 3.18, 3.78], "uncorrected_energy_eV": [0.0, 0.55, 2.01, 2.01, 1.83, 1.17, 1.07], "lengths_angstrom": {"Si150–C165": [1.96, 1.9, 2.14, 2.39, 2.92, 3.08, 3.19], "C165–H281": [2.75, 2.29, 1.35, 1.14, 1.1, 1.1, 1.11], "Si179–H281": [1.48, 1.47, 1.6, 1.93, 2.27, 2.42, 2.43], "Si180–H281": [3.49, 2.93, 2.37, 2.17, 2.19, 2.3, 2.37]}}}, "hydrogen's_vibrations_in_r²SCAN": {"moving_atoms_with_all_others_held": ["H281"], "harmonic_modes_per_cm": {"start": [768, 801, 2182], "top": ["771i", 728, 1703], "end": [907, 927, 2837]}, "zero_point_energy_to_add_eV": {"barrier": {"H": -0.082, "D": -0.058}, "reverse_barrier": {"H": -0.139, "D": -0.098}, "reaction_energy": {"H": 0.057, "D": 0.04}}}, "rates": {"about": "Estimates as (kT/h) exp(−barrier/kT), with any zero-point term above, and with no entropy or tunnelling. They are for atoms that already lie as at that end, so the supply of a reactant isn't in them. A barrier under 0.15 eV has none, nor has a path with no top between its ends, or an end that is held or that lies over a dip. The isotope ratio is from the harmonic partition functions of the modes above. An error of 0.1 eV is a factor of 18 at 125 °C, and of 6 at 400 °C.", "reverse at 125 °C": {"log10_per_second": {"HSE06": 2.3, "HISS": 1.9, "r²SCAN": 2.4}, "spread_in_decades": 0.5, "rate_over_that_with_D_for_every_moving_H": 3.3}, "reverse at 400 °C": {"log10_per_second": {"HSE06": 6.9, "HISS": 6.6, "r²SCAN": 6.9}, "spread_in_decades": 0.3, "rate_over_that_with_D_for_every_moving_H": 2.1}}, "electrons_in_HSE06": {"gap of 4H-SiC, eV": 3.13, "start": {"iao_charges": {"H281": -0.11, "Si179": 0.9, "C165": -1.04, "Si180": 1.28}, "hirshfeld_spins": {"C11": 0.15, "C2": 0.15, "O255": 0.13, "O235": 0.12}}, "top": {"iao_charges": {"H281": 0.18, "Si179": 0.9, "C165": -0.97, "Si180": 1.28}, "hirshfeld_spins": {"Si179": 0.39, "C165": 0.17, "H281": 0.1}, "localised orbitals over the valence edge of 4H-SiC": [{"eV": -0.1, "spin": "up", "filling": 1.0, "largest_shares": {"Si179": 0.23, "H281": 0.18, "C165": 0.16, "C163": 0.05}}, {"eV": 1.76, "spin": "down", "filling": 0.0, "largest_shares": {"Si179": 0.25, "H281": 0.19, "C165": 0.15, "Si150": 0.07}}]}, "end": {"iao_charges": {"H281": 0.25, "Si179": 0.99, "C165": -1.01, "Si180": 1.28}, "hirshfeld_spins": {"Si150": 0.26, "Si179": 0.24, "C165": 0.07, "C135": 0.06}, "localised orbitals over the valence edge of 4H-SiC": [{"eV": 1.26, "spin": "down", "filling": 0.0, "largest_shares": {"Si150": 0.24, "Si179": 0.22, "C124": 0.06, "C135": 0.06}}]}}, "ends_in_HSE06": {"start": [{"atom": "H281", "bonds_angstrom": {"Si179": 1.482}}, {"atom": "Si179", "bonds_angstrom": {"H281": 1.482, "C153": 1.89, "C163": 1.899, "C165": 1.909}, "bond_angles_degrees": [107.6, 108.3, 109.0, 109.3, 109.5, 113.1]}, {"atom": "C165", "bonds_angstrom": {"Si180": 1.899, "Si179": 1.909, "Si172": 1.924, "Si150": 1.954}, "bond_angles_degrees": [105.5, 106.3, 108.4, 110.1, 112.5, 113.6]}, {"atom": "Si180", "bonds_angstrom": {"O221": 1.662, "C164": 1.879, "C159": 1.89, "C165": 1.899}, "bond_angles_degrees": [102.7, 108.8, 109.3, 109.8, 111.6, 114.3]}], "end": [{"atom": "H281", "bonds_angstrom": {"C165": 1.105}}, {"atom": "Si179", "bonds_angstrom": {"C153": 1.848, "C165": 1.859, "C163": 1.863}, "bond_angles_degrees": [111.7, 121.2, 124.9]}, {"atom": "C165", "bonds_angstrom": {"H281": 1.105, "Si179": 1.859, "Si172": 1.92, "Si180": 1.921}, "bond_angles_degrees": [99.4, 100.0, 107.1, 112.1, 115.7, 119.3]}, {"atom": "Si180", "bonds_angstrom": {"O221": 1.647, "C159": 1.893, "C164": 1.898, "C165": 1.921}, "bond_angles_degrees": [99.4, 105.5, 106.2, 111.9, 116.3, 117.0]}]}, "near_atoms_in_HSE06_angstrom": {"start": {"H281": [-0.3, -1.2, 0.75], "C165": [0.16, 0.61, -1.27], "Si179": [-0.28, -1.17, -0.73], "Si180": [-1.21, 1.81, -0.75], "Si172": [1.91, 1.14, -0.67], "O221": [-1.53, 1.82, 0.88], "O233": [2.12, 1.39, 0.97], "C153": [1.04, -2.37, -1.36], "C163": [-1.96, -1.75, -1.38], "Si150": [0.16, 0.58, -3.22], "O260": [-3.28, -0.61, 0.72], "Si171": [2.76, -1.86, -0.71], "Si177": [-3.25, -0.51, -0.9], "C164": [-2.85, 1.25, -1.48], "C156": [3.19, -0.13, -1.31], "C159": [-0.81, 3.54, -1.39], "C151": [2.28, 2.82, -1.42], "O271": [0.22, -4.02, 0.77], "Si203": [-2.88, 2.24, 1.7], "Si138": [1.02, -2.38, -3.28], "Si166": [0.92, 4.03, -0.9], "Si178": [0.52, -4.09, -0.85], "Si148": [-1.97, -1.7, -3.3], "Si144": [-0.75, 3.52, -3.31], "Si169": [-4.09, 2.57, -0.97], "Si175": [-2.14, 4.89, -0.89]}, "top, those over 0.1 Å from the start": {"H281": [0.0, 0.0, 0.0], "C165": [0.18, 0.65, -1.17], "Si179": [-0.31, -1.29, -0.89]}, "end, those over 0.1 Å from the start": {"H281": [0.1, 0.41, 0.73], "C165": [0.17, 0.58, -0.36], "Si179": [-0.23, -1.04, -1.18], "Si180": [-1.24, 1.87, -0.57], "Si172": [2.0, 1.16, -0.5], "O221": [-1.67, 2.05, 1.01], "O233": [2.36, 1.43, 1.1], "Si150": [0.13, 0.45, -3.53], "Si203": [-3.07, 2.37, 1.77]}}, "other_routes_in_r²SCAN": ["Its top lies 0.02 eV over the given one's."], "run_times": ["r²SCAN relaxation in our DFT code (280 atoms): 40 s on 16 vCPUs (AMD EPYC).", "r²SCAN single point with a search for lower states in our DFT code (280 atoms): 90 s on 16 vCPUs (AMD EPYC).", "sketches of the reaction's routes from a model of springs: 3 s on 2 vCPUs (Intel Xeon).", "searches for saddles and their ends with a learned potential, and not DFT (280 atoms): 22 s on one shared H100.", "r²SCAN single point in our DFT code, 3 runs (280 atoms): 100 to 128 s each on 16 vCPUs (AMD EPYC 9755, Intel Xeon 6975P-C).", "r²SCAN relaxation of a reaction's end in our DFT code, 6 runs (280 atoms): 111 to 605 s each on 16 vCPUs (AMD EPYC, Intel Xeon).", "r²SCAN elastic band in our DFT code, 2 runs (280 atoms): 89 to 105 s each on one H100.", "r²SCAN single point with a search for lower states in our DFT code, 3 runs (280 atoms): 13 to 17 s each on one H100.", "HSE06 relaxation in our DFT code (280 atoms): 263 s on 16 vCPUs (AMD EPYC).", "HSE06 single point with a search for lower states in our DFT code (280 atoms): 31 s on one H200.", "HSE06 relaxation of a reaction's end in our DFT code, 2 runs (280 atoms): 25 to 33 s each on one H100.", "HSE06 elastic band in our DFT code (280 atoms): 259 s on one H100.", "HSE06 single point with a search for lower states in our DFT code, 3 runs (280 atoms): 33 to 48 s each on one H100.", "HISS single point with a search for lower states in our DFT code, 3 runs (280 atoms): 44 to 70 s each on one H100.", "HISS single point with a search for lower states in our DFT code (280 atoms): 70 s on one H200.", "r²SCAN displacements of hydrogen in our DFT code, 3 runs (280 atoms): 205 to 801 s each on 16 vCPUs (AMD EPYC, Intel Xeon)."]}